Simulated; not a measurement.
{"formula": "SrNbF6", "space_group": "C2", "property": "electric field gradients and quadrupole couplings", "method": {"name": "r²SCAN", "program": "dft", "known_error": "In our tests on 74 crystals, none a known magnet or with a U, 83 quadrupole couplings lay typically 10% from the measured ones, but small ones can be far off, and in four salts with nearly degenerate d orbitals Fe's Mössbauer splittings were mostly 1.6 to 3 times too large."}, "notes": ["The gradients are for atoms at rest. Vzz is the tensor's principal value of largest size. A coupling is the size of eQVzz/h, for the isotope's tabulated quadrupole moment Q (Stone, IAEA, INDC(NDS)-0833, 2021). A site's number counts its element's sites in the structure's order.", "The gradients are those of the magnetic state, whose order, uneven filling of the orbitals or slight distortion can give a site a gradient or an asymmetry that the structure's symmetry forbids. Where it makes a site's atoms differ, the largest is given. An NQR line leaves out the hyperfine field of that order, which would split it.", "The remaining notes are on the crystal's structure and ground state.", "r²SCAN can choose the wrong magnetic order, or give one to a crystal that really has none."], "caution": "The crystal's structure or ground state is in some doubt; see the notes after the results.", "values": {"sites": {"Sr": {"Vzz_1e21_V_per_m2": 5.4, "asymmetry": 0.31, "isotope": "87Sr", "quadrupole_coupling_size_MHz": 39.8, "highest_NQR_line_MHz": 6.58}, "Nb": {"Vzz_1e21_V_per_m2": -10.9, "asymmetry": 0.22, "Vzz_axis": "at 62° to its shortest bond (to F)", "isotope": "93Nb", "quadrupole_coupling_size_MHz": 84.7, "highest_NQR_line_MHz": 14.1}, "F1": {"Vzz_1e21_V_per_m2": 5.68, "asymmetry": 0.48}, "F2": {"Vzz_1e21_V_per_m2": 5.48, "asymmetry": 0.36}, "F3": {"Vzz_1e21_V_per_m2": 4.96, "asymmetry": 0.63}}}, "structure": {"cell": {"a": 4.993, "b": 10.192, "c": 5.372, "beta": 91.53}, "sites": [["Sr", "2a", 0, 0, 0], ["Nb", "2b", 0, 0.6788, 0.5], ["F", "4c", 0.1165, 0.8212, 0.2769], ["F", "4c", 0.1237, 0.5368, 0.2714], ["F", "4c", 0.1756, 0.1671, 0.2839]], "relaxed_in": "r²SCAN", "starting_structure": "a calculated one from the Alexandria database"}, "ground_state": {"method": "r²SCAN", "program": "dft", "energy_above_hull_meV_per_atom": 66, "magnetic_order": "antiferromagnetic", "kind_of_order_is_decided_in_this_method": false}, "notes_on_the_results": {"notes": ["By Löwdin's projections, Nb's d orbitals hold 2.87 electrons, and dxy + dx²−y² − (dxz + dyz)/2 − dz² is −0.63, with z along the axis of Vzz. These counts move charge from anions to cations, so they compare only between sites with like neighbours, and to about 0.03 electron. A positive imbalance makes Vzz more positive, but uneven p orbitals, which aren't counted, often outweigh it.", "The remaining notes are on the crystal's structure and ground state.", "The crystal's relaxation began in space group P312 with 8 atoms in the primitive cell, and didn't keep that symmetry.", "The magnetic order is undecided, since the lowest states are too close to rank with confidence.", "The gap depends on the order: in r²SCAN and on the same k-points, another state, with a net moment of 1.0 μB per formula unit, has a gap that is 0.10 eV narrower.", "Without a U, the gap in r²SCAN of a compound with moments on an open d shell can be several times too narrow."]}, "run_times": {"this_property": ["r²SCAN single point with electric field gradients (32 atoms, 96 k-points, spin-polarised): 1.9 min on 16 vCPUs (AMD EPYC).", "r²SCAN single point (32 atoms, 96 k-points, spin-polarised): 2.4 min on 16 vCPUs (AMD EPYC).", "Together these used 69 vCPU-minutes."]}}